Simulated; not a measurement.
{"formula": "Ga4AsP3", "space_group": "P-43m", "property": "core-level shift in X-ray photoemission", "of": {"line": "Ga 2p", "reference": "gallium, in space group 64"}, "method": {"name": "r²SCAN without spin–orbit coupling, with a core electron taken out of one atom in a supercell of 32 atoms, and the valence electrons relaxed (ΔSCF). Our own script subtracts the reference crystal's result", "program": "VASP 6.6.1, with our DFT code and pydefect 0.10.1 for a charged supercell's images", "known_error": "In our tests on 31 lines of mostly covalent crystals with a gap and no oxygen or halogen, it missed the measured shifts by 0.3 eV on average, usually too high, and by about 0.9 in diamond, AlN and ZnS, while in ionic oxides most shifts were about 1 eV too high."}, "notes": ["The hole leaves the supercell charged. The screening part includes a correction of +0.24 eV for its periodic images, with the electrons' permittivity of 9.8 that our DFT code gives in r²SCAN.", "Counted from the valence band's top, as the known error's measurements of such crystals are too, a shift tells as much of that top as of the atom's charge. Counted from the Fermi level, as most spectra are, the line would lie higher by up to that top's real distance from the conduction band. The top is r²SCAN's, whose error differs between kinds of state, so a small shift between two crystals with unlike tops may be the functional's.", "A positive shift is a higher binding energy than the reference's. The initial-state part is from the level's depth in the ground state, and the screening part is positive where the hole is screened less well than in the reference. Satellites, vibrations and surfaces are left out.", "The level's depth is from the crystal's own cell, and the screening part from two runs of the supercell with the same settings, with the hole and without. There the hole's atom is a species of its own, and the others may have softer PAW files.", "The reference was calculated at its measured structure.", "The remaining notes are on the crystal's structure and ground state.", "The gap in r²SCAN is typically 20 to 30% too narrow, by our tests."], "values": {"binding_energy_from_the_valence_band_top_eV": 1116.53, "binding_energy_shift_eV": 0.13, "initial_state_part_eV": -0.5, "screening_part_eV": 0.63, "counted_from": "the valence band's top", "reference_counted_from": "the Fermi level"}, "structure": {"cell": {"a": 5.505}, "sites": [["Ga", "4e", 0.2542, 0.2542, 0.2542], ["As", "1a", 0, 0, 0], ["P", "3c", 0, 0.5, 0.5]], "relaxed_in": "r²SCAN", "starting_structure": "an ordered model of a disordered alloy, made by putting other elements into a structure from the Materials Project or the Crystallography Open Database and relaxing it with the learned potential PET-OMat"}, "ground_state": {"method": "r²SCAN", "program": "our DFT code", "energy_above_hull_meV_per_atom": 6, "magnetic_order": "none"}, "run_times": {"this_property": ["Our DFT code, r²SCAN DFPT permittivity and Born charges with their ground state (8 atoms, 108 k-points, 500-point k-mesh for the density and further k-points of its own for the field's response): 48 s on 4 vCPUs (AMD EPYC).", "pydefect, image-charge correction: 3 s on 4 vCPUs (AMD EPYC).", "Its runs, timed or not, include those on its reference."]}}